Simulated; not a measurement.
{"step": "Ru(CH2CHCHCH2)(PhEt)* + O* → Ru(CH2CHCHCH2)* + cyclo[C(CH2CH3)(O)CHCHCHCHCH]*", "covered_by": "O*, 8 in the cell, or 5.0 a nm²", "abbreviations": {"PhEt": "ethylbenzene, C8H10"}, "face": "Ru(0001)", "about": "Part of a network of reactions for the thermal atomic layer deposition of Ru on itself. The slab was cut from the crystal at rev-vdW-DF2's lattice (a = 2.711, c = 4.276 Å), and is 6.4 Å thick, with its lowest 50% of atoms held. In rev-vdW-DF2's tests of this slab with Cl, CO and an adatom, a finer k-mesh than the energies' moved an energy of adsorption by up to 0.01 eV (0.5%), a wider cell (where the site was the same) by 0.01 eV (0.6%), and more held layers by 0.07 eV (3.3%), where the percentages are of those energies' mean size.", "method": "Plane-wave PAW DFT in our DFT code. rev-vdW-DF2 made the structures and vibrations, from starts that learned potentials proposed, and r²SCAN+rVV10, optB88-vdW and RPBE are single points on those structures. optB88-vdW is close kin to rev-vdW-DF2, so their agreement shows little. RPBE has no dispersion, so it binds large fragments too weakly, to the slab and to each other. A star marks what is adsorbed. Energies are electronic, with no zero-point energy unless they say so. PET-MAD ran with D3 dispersion. The slab is Ru100, with its lowest 50 atoms held, in a cell of 1.59 nm² by 25 Å, with a dipole correction. Its k-mesh is 2×2 shifted for structures and 3×3 shifted for energies, which are extrapolated from a Gaussian smearing of 0.2 eV. Each energy had a search for lower electronic states. rev-vdW-DF2's also tested for a magnet, and the other methods have spin only where it found one. In a bond or a structure the slab's atoms are marked (s) and the layer's (l), and z is from the slab's highest atom under the layer alone. Atoms count as bonded within 1.22 times the sum of their covalent radii plus 0.1 Å, and hollows of different stacking aren't told apart. Wavenumbers are with the slab held still, so by the reduced mass the stretch of a bond to one of its atoms is too low, by up to about half where that atom is much the lighter. The layer is held still too, so the stretch of a heavy atom's bond to one of its light atoms can be several times too low. The layer's copies are spectators, and whatever the equation names is added to them. Every structure has that same count, which stay whole on the slab but are arranged anew, and its energy is taken against the layer alone, as its own search arranged it, which needn't be the lowest way. What is added can squeeze the spectators into the rest of a small cell, which can cost more than on a wide face at this coverage. Only a metal atom that is added, bare or in a complex, may bond to spectators, and not if one of its ligands is their like. Any other bond to one counts as another species, and so as another step. Whether such a layer would form, or last at a process's temperature, isn't tested here. Each reactant and product is at its lowest found, in a cell of its own with the whole layer. But Ru(CH2CHCHCH2)(PhEt)* was sought by landing the free molecule, so a lower form may lie behind a barrier. A path may pass through such a form, and the values still count from the given one.", "the_layer_alone_in_rev-vdW-DF2": {"copies_by_their_bonds": {"O to 3 Ru": 8}}, "search": "The learned potential PET-MAD began 32 scans, and refined the lowest. A further search put DFT's top on the clean face among the spectators. Another search began from a low pose of Ru(CH2CHCHCH2)(PhEt)* that DFT had relaxed. DFT tried only the lowest few paths, and a lower one may exist. Moves between sites, of the spectators too, are taken to be faster than the step.", "known_errors": ["Against 15 barriers of small molecules on Ru, Rh, Ir and NiAl, derived from measurements (three are those of functionals that match molecular beams, one of them RPBE), the mean absolute error was 0.41 eV (46% of the mean size) in rev-vdW-DF2, 0.50 (55%) in r²SCAN+rVV10, 0.35 (39%) in optB88-vdW and 0.16 (18%) in RPBE. On average rev-vdW-DF2 put the 7 from the gas 0.56 eV (77%) too low, the 5 splittings on the surface 0.29 eV (31%) too low and the 3 recombinations 0.28 eV (22%) too high. In rev-vdW-DF2, 29 differences between them of over 0.2 eV (0.87 on average) were 58% off, and 86% had the right sign. So rev-vdW-DF2 missed our pass mark (0.2 eV and 25%, with differences under 50% off and 85% right in sign). RPBE met it. Trends between faces are barely tested. No measured case had a halogen, a precursor or a large ligand, or was on Mo or a silicide.", "In all 26 whole reactions that were checked against tabulated enthalpies (of metal halides, carbonyls and RuO₄), all four methods put the way from the gaseous precursor to the film too far uphill, by a mean 1.6 to 1.9 eV a molecule (47% to 57% of the mean size). Their spread doesn't show this error, and how it's shared among the steps is unknown.", "That check is of clean faces. Among spectators only two values were checked, water's binding among O on Ru and CO's barrier to burning among O on Rh (with 0.44 of a layer, against the measured 0.5), and the mean absolute error was 0.18 eV (20% of the mean size) in rev-vdW-DF2, 0.33 (37%) in r²SCAN+rVV10, 0.18 (21%) in optB88-vdW and 0.27 (30%) in RPBE. These are too few for a pass.", "A lower arrangement may exist. A fragment that is no step's reactant has seldom had such a start.", "Of 161 random states and tops on covered faces, a search twice as long from another seed found one lower by over 0.1 eV for 29 (18%), by 1.12 eV at most, and only a higher one for 25. It found one for 1 of the 2 that had none.", "In 14 random cases with no spin in the narrower cells, VASP's r²SCAN+rVV10 gave the saddles' heights over their two ends within 0.008 eV of this program's on average (1.0% of their mean size), and 0.04 eV at worst."], "outcome": "The top is a saddle that was converged on DFT's forces, with a negative curvature along its mode. DFT relaxations from its two sides gave the structures before and after it. Those could stop at 0.05 eV/Å, so either may be a shelf and no true minimum. It's the highest point of a path of several stages, not all of which DFT followed.", "top_above_the_reactants_eV": {"covered": {"rev-vdW-DF2": 1.31, "r²SCAN+rVV10": 1.46, "optB88-vdW": 1.14, "RPBE": 0.89, "range": "0.57 eV, 47% of their mean size (0.32 eV without RPBE)"}, "clean": {"r²SCAN+rVV10": 2.18, "optB88-vdW": 1.91, "RPBE": 1.96}}, "rates": {"about": "By transition-state theory, at kT/h over the highest in free energy of the top and the two sides, with no tunnelling, diffusion or count of equivalent paths. Where two fragments meet, a constant is per site, and is to be multiplied by both coverages. The adsorbate's atoms vibrate harmonically on a rigid slab, with imaginary modes and those under 50 cm⁻¹ raised to that, which understates the entropy of what is loosely bound. They leave out the layer's own vibrations and the entropy of its arrangements. The products apart have no energy here, so no rise to them is counted.", "°C": [200, 300, 400], "forward": {"rev-vdW-DF2_zero_point_change_to_the_top_eV": 0.08, "rev-vdW-DF2_prefactor_over_the_top_at_300_°C_per_s": "1.1e+13", "log10_rate_constant_per_s": {"rev-vdW-DF2": [-1.8, 0.8, 2.6], "r²SCAN+rVV10": [-3.5, -0.6, 1.5], "optB88-vdW": [0.0, 2.3, 3.9], "RPBE": [2.7, 4.5, 5.8], "range": [6.2, 5.1, 4.3], "range_without_RPBE": [3.5, 2.9, 2.4]}}}, "in_rev-vdW-DF2": {"apart": {"Ru(CH2CHCHCH2)(PhEt)*": "Ru to 4 Ru; C to 2 Ru (×2); C to 1 Ru (×2); H to 1 Ru", "O*": "O to 3 Ru"}, "along_the_path": {"before": {"eV_against_the_top_on_the_structures_mesh": -0.53, "parting_Ru1–C22_Å": 2.27, "forming_C19–O30_Å": 1.47, "bonded": "Ru to 3 Ru; C to 1 Ru (×3); C to 2 Ru; O to 2 Ru"}, "top": {"eV_against_the_top_on_the_structures_mesh": 0.0, "parting_Ru1–C22_Å": 2.69, "forming_C19–O30_Å": 1.48, "bonded": "Ru to 3 Ru; C to 1 Ru (×2); C to 2 Ru; O to 2 Ru"}, "after": {"eV_against_the_top_on_the_structures_mesh": -0.11, "parting_Ru1–C22_Å": 3.23, "forming_C19–O30_Å": 1.49, "bonded": "Ru to 3 Ru; C to 1 Ru (×2); C to 2 Ru; O to 2 Ru"}}, "at_the_top": {"bonds_to_the_slab_Å": {"Ru1–Ru(s)": [2.5, 2.61, 2.89], "C24–Ru(s)": [2.21], "C26–Ru(s)": [2.46, 2.5], "C28–Ru(s)": [2.18], "O30–Ru(s)": [2.08, 2.13]}, "own_bonds_Å": {"Ru1–C2": 2.23, "Ru1–C5": 2.22, "C2–C5": 1.42, "Ru1–C7": 2.16, "C5–C7": 1.42, "Ru1–C9": 2.21, "C7–C9": 1.43, "C12–C16": 1.53, "C16–C19": 1.54, "C19–C20": 1.5, "C20–C22": 1.37, "C22–C24": 1.46, "C24–C26": 1.44, "C19–C28": 1.53, "C26–C28": 1.44, "C19–O30": 1.48}, "bader_charge_e": -0.52, "bader_charges_e": {"Ru1": 0.38, "C2": -0.12, "C5": -0.09, "C7": -0.1, "C9": -0.16, "C12": 0.03, "C16": 0.05, "C19": 0.41, "C20": -0.05, "C22": -0.07, "C24": -0.11, "C26": -0.14, "C28": -0.14, "O30": -0.94}, "work_function_eV": {"the_layer_alone": 5.69, "with_it": 4.59}, "wavenumbers_cm-1": "66i 58 71 77 86 98 110 122 138 154 159 218 225 242 277 281 299 310 360 367 401 419 441 464 473 528 569 578 606 610 674 685 726 734 766 790 817 840 855 868 887 897 908 924 939 951 958 960 998 1036 1054 1057 1065 1085 1103 1137 1165 1201 1202 1268 1275 1320 1346 1353 1364 1365 1373 1419 1427 1442 1446 1447 1458 1527 2737 2919 2946 2958 2998 3004 3006 3018 3018 3020 3043 3054 3074 3095 3100 3149", "to_the_nearest_spectators_Å": ["H25–O(l) 2.37", "H11–O(l) 2.38", "H10–O(l) 2.50"], "structure_Å": "Ru1 0.00 0.00 2.04; C2 -0.91 -1.73 3.12; H3 -0.38 -2.68 3.16; H4 -1.93 -1.81 2.73; C5 -0.57 -0.72 4.06; H6 0.19 -0.89 4.83; C7 -1.01 0.61 3.84; H8 -0.58 1.42 4.44; C9 -1.88 0.90 2.75; H10 -2.10 1.95 2.57; H11 -2.73 0.23 2.56; C12 2.70 -4.04 4.04; H13 2.20 -4.53 3.18; H14 3.08 -4.84 4.69; H15 1.94 -3.49 4.61; C16 3.85 -3.16 3.58; H17 4.37 -2.70 4.44; H18 4.60 -3.77 3.05; C19 3.46 -2.02 2.62; C20 2.51 -1.03 3.22; H21 1.83 -1.43 3.97; C22 2.52 0.30 2.92; H23 1.86 1.00 3.46; C24 3.60 0.91 2.14; H25 3.79 1.97 2.35; C26 4.75 0.08 1.90; H27 5.75 0.58 1.99; C28 4.73 -1.35 2.06; H29 5.66 -1.80 2.43; O30 2.68 -2.65 1.53; Ru(s) -0.56 -1.42 -0.08; Ru(s) -1.76 0.90 -0.07; Ru(s) 0.87 0.97 -0.10; Ru(s) 3.55 0.92 -0.07; Ru(s) 4.91 -1.41 -0.11; Ru(s) 3.52 -3.73 -0.10; Ru(s) 2.21 -1.47 -0.12; O(l) 3.48 4.00 1.19; O(l) -4.48 -0.57 1.15; O(l) -1.78 3.99 1.15"}}, "notes": ["Some of the clean face's values are from a cell of another width."], "doubts": ["Some of these results are doubtful; see the notes after them."], "notes_on_the_results": {"doubts": ["Ru(CH2CHCHCH2)(PhEt)* has a pose 0.24 eV lower in rev-vdW-DF2 that counts as broken, though its Ru–C distance is only 2.70 Å, so its energy depends on where a bond is taken to end.", "In rev-vdW-DF2 1 of 7 starts of Ru(CH2CHCHCH2)(PhEt)* didn't stay as they were. The lowest of those became Ru(CH2CHCHCH2)* + PhEt*, 0.24 eV below the given state, which may be short-lived.", "Ru(CH2CHCHCH2)(PhEt)* on the clean face is 0.16 eV higher in rev-vdW-DF2 in the lowest pose found with no bond past the usual limit.", "The new bond has already formed in the minimum before this top. DFT didn't follow the way there, so the barrier may be too low.", "On the clean face, past the top the new bond has formed, but the products are still joined. DFT didn't follow the rest of the way, so the barrier may be too low."]}, "run_times": ["a search for a fragment's layers with the learned potential PET-MAD (137 atoms): 3,325 s on 16 vCPUs (AMD EPYC).", "anneals by molecular dynamics, and relaxations with a learned potential, and not DFT (108 atoms): 91 s on one shared H100.", "relaxations with a learned potential, and not DFT (108 atoms): 1 s on one shared H100.", "rev-vdW-DF2 relaxation of a slab in our DFT code, 4 runs (108 atoms): 76 to 169 s each on 16 vCPUs (AMD EPYC).", "rev-vdW-DF2 single point on a slab in our DFT code, with a search for lower electronic states, 4 runs (108 to 138 atoms): 48 to 1,117 s each on 16 vCPUs (AMD EPYC).", "a search for a fragment's poses with the learned potential PET-MAD (129 atoms): 1,349 s on 16 vCPUs (AMD EPYC).", "a search for a step's saddles with the learned potential PET-MAD, 4 runs (130 to 138 atoms): 643 to 6,544 s each on 16 vCPUs (AMD EPYC).", "a search for a fragment's poses among spectators with the learned potential PET-MAD (137 atoms): 1,127 s on 16 vCPUs (AMD EPYC).", "rev-vdW-DF2 search for a saddle and its ends in our DFT code, with the learned potential PET-MAD choosing the steps, 2 runs (138 atoms): 1,000 to 4,914 s each on 16 vCPUs (AMD EPYC, Intel Xeon).", "r²SCAN+rVV10 single point on a slab in our DFT code, with a search for lower electronic states, 2 runs (108 to 138 atoms): 403 to 626 s each on 16 vCPUs (AMD EPYC, Intel Xeon).", "optB88-vdW single point on a slab in our DFT code, with a search for lower electronic states, 2 runs (108 to 138 atoms): 111 to 144 s each on 16 vCPUs (AMD EPYC).", "RPBE single point on a slab in our DFT code, with a search for lower electronic states, 2 runs (108 to 138 atoms): 74 to 107 s each on 16 vCPUs (AMD EPYC).", "rev-vdW-DF2 force constants of an adsorbate by finite differences in our DFT code, 5 runs (138 atoms): 1,561 to 4,416 s each on 16 vCPUs (AMD EPYC, Intel Xeon)."]}